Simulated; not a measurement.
{"formula": "Sc2Co3", "space_group": "Immm", "property": "altermagnetism and spin splitting", "method": {"name": "r²SCAN", "program": "dft", "known_error": "Its classing of a given order agreed with a second analysis for all 137 antiferromagnets in our tests, so it is as sure as the calculated order and structure."}, "notes": ["The remaining notes are on the crystal's structure and ground state.", "r²SCAN puts the magnetic metals Cr, Fe and Co too low in energy beside many of their compounds, so one that has been made can seem unstable, most of all where that element is among its competing phases.", "r²SCAN can give a metal moments that are too large, or that the real one lacks, and can choose the wrong order."], "caution": "The crystal's structure or ground state is in some doubt; see the notes after the results.", "structure": {"cell": {"a": 4.042, "b": 4.742, "c": 8.005}, "sites": [["Sc", "4i", 0, 0, 0.3046], ["Co", "2b", 0, 0.5, 0.5], ["Co", "4g", 0, 0.2595, 0]], "relaxed_in": "r²SCAN", "starting_structure": "a calculated one from the Alexandria database"}, "values": {"is_altermagnet": false, "largest_spin_moment_within_a_sphere_μB": 1.76}, "ground_state": {"method": "r²SCAN", "program": "dft", "energy_above_hull_meV_per_atom": 66, "magnetic_order": "antiferromagnetic", "kind_of_order_is_decided_in_this_method": false}, "notes_on_the_results": {"notes": ["In the calculated order, spins are parallel out to 4.05 Å, and opposed in all of the Co1–Co2 pairs at 4.16 Å and in all of the Co2–Co2 pairs at 4.48 Å. An element's sites are numbered as they come in the structure. The real crystal's pattern can be another.", "It isn't an altermagnet, since a translation takes one spin's atoms to the other's, which makes the two spins' bands the same at every k-point. None of the orders that were searched is one.", "The remaining notes are on the crystal's structure and ground state.", "The magnetic order is undecided, since the lowest states are too close to rank with confidence.", "Against the structure on which the magnetic orders were first compared, the lowest one's relaxation strains the crystal by up to 3.6%."]}}